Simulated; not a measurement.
{"formula": "CaCo3Pd4O12", "space_group": "Im-3", "property": "Bader charges", "method": {"name": "r²SCAN+U (U = 2.3 eV on Co), with Bader's analysis of the density", "program": "our DFT code", "known_error": "In our tests on over 100 crystals, our DFT code's and VASP's mean charges of an element differed by 0.01 e in the median, and by about 0.3 e at most, in perchlorates, where our DFT code's match a calculation with all the electrons."}, "notes": ["A Bader charge is not an oxidation state: in a salt it's usually smaller, and in an alloy it also counts how the atoms share the space.", "Our own script averages the atoms' charges, and gives any maximum of the density on a bond between two like atoms of a non-metal or metalloid to those atoms.", "Electrons between the atoms, as in an electride, count as an atom's unless the density has a maximum there.", "The remaining notes are on the crystal's structure and ground state.", "r²SCAN+U can choose the wrong magnetic order, or give one to a crystal that really has none."], "caution": "The crystal's structure or ground state is in some doubt; see the notes after the results.", "structure": {"cell": {"a": 7.506}, "sites": [["Ca", "2a", 0, 0, 0], ["Co", "6b", 0, 0.5, 0.5], ["Pd", "8c", 0.25, 0.25, 0.25], ["O", "24g", 0, 0.1709, 0.313]], "relaxed_in": "r²SCAN+U (U = 2.3 eV on Co)", "starting_structure": "a calculated one from the Open Quantum Materials Database"}, "values": {"mean_charges_e": {"Ca": 1.65, "Co": 1.49, "Pd": 1.42, "O": -0.98}, "mean_basin_volumes_Å3": {"Ca": 11.6, "Co": 9.3, "Pd": 11.1, "O": 10.6}}, "ground_state": {"method": "r²SCAN+U", "program": "our DFT code", "energy_above_hull_meV_per_atom": 113, "magnetic_order": "antiferromagnetic", "kind_of_order_is_decided_in_this_method": false}, "notes_on_the_results": {"notes": ["The remaining notes are on the crystal's structure and ground state.", "The magnetic order is undecided, since the lowest states are too close to rank with confidence.", "The crystal comes out as a metal with its U, which suits insulators: a U favours moments, and an order of charges or orbitals that would open a gap can be missed."]}, "run_times": {"this_property": ["Our DFT code, r²SCAN+U single point with Bader charges (40 atoms, 256 k-points, spin-polarised): 83 s on 16 vCPUs (Intel Xeon)."]}}